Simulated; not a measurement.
{"step": "CH2NH2* → CHNH2* + H*", "face": "tetragonal MoSi₂(110)", "about": "Part of a network of reactions for the thermal atomic layer deposition of MoSi2 on itself. The slab was cut from the crystal at rev-vdW-DF2's lattice (a = 3.215, c = 7.867 Å), and is 6.8 Å thick, with its lowest 50% of atoms held and Mo and Si outermost. In rev-vdW-DF2 its surface energy is 8% above that of the lowest face that was tried, (112), at chemical potentials midway between those of the film's equilibria with its two neighbouring solids. In rev-vdW-DF2's tests of this slab with Cl, CO and an adatom, a finer k-mesh than the energies' moved an energy of adsorption by up to 0.005 eV (0.2%), a wider cell (where the site was the same) by 0.007 eV (0.3%), and more held layers by 0.04 eV (2.1%), where the percentages are of those energies' mean size. The film is taken to be this form of the crystal, though it may grow in another, or be amorphous.", "method": "Plane-wave PAW DFT in our DFT code. rev-vdW-DF2 made the structures and vibrations, from starts that learned potentials proposed, and r²SCAN+rVV10, optB88-vdW and RPBE are single points on those structures. optB88-vdW is close kin to rev-vdW-DF2, so their agreement shows little, and RPBE has no dispersion, so it binds large fragments too weakly. A star marks what is adsorbed. Each fragment is alone in its cell on a clean face, where a film that grows is crowded and rough. Energies are electronic, with no zero-point energy unless they say so. The slab is Mo28Si56, with its lowest 42 atoms held, in a cell of 1.25 nm² by 25 Å, with a dipole correction. Its k-mesh is 2×2 shifted for structures and 3×3 for energies, which are extrapolated from a Gaussian smearing of 0.2 eV. Each energy had a search for lower electronic states. rev-vdW-DF2's also tested for a magnet, and the other methods have spin only where it found one. Wavenumbers are with the slab held still, so by the reduced mass the stretch of a bond to one of its atoms is too low, by up to about half where that atom is much the lighter. Reactants and products are each at their lowest found, and apart, from runs that aren't among those timed here. Atoms count as bonded within 1.22 times the sum of their covalent radii plus 0.1 Å, and hollows of different stacking aren't told apart.", "search": "The learned potential PET-MAD began 18 scans and 40 guesses with the bonds half made, and refined the lowest, which it also tried at 24 other places. Another learned potential climbed from 32 copies of the lowest tops. DFT tried 2 of the lowest paths, and a lower one may exist. Moves between sites and conformers are taken to be faster than the step. One calculator jumped between all these structures, which is the likely cause of any warning on its trajectory's energy.", "known_errors": ["Against 15 barriers of small molecules on Ru, Rh, Ir and NiAl, derived from measurements (three are those of functionals that match molecular beams, one of them RPBE), the mean absolute error was 0.41 eV (46% of the mean size) in rev-vdW-DF2, 0.50 (55%) in r²SCAN+rVV10, 0.35 (39%) in optB88-vdW and 0.16 (18%) in RPBE. On average rev-vdW-DF2 put the 7 from the gas 0.56 eV (77%) too low, the 5 splittings on the surface 0.29 eV (31%) too low and the 3 recombinations 0.28 eV (22%) too high. In rev-vdW-DF2, 29 differences between them of over 0.2 eV (0.87 on average) were 58% off, and 86% had the right sign. So rev-vdW-DF2 missed our pass mark (0.2 eV and 25%, with differences under 50% off and 85% right in sign). RPBE met it. Trends between faces are barely tested. No measured case had a halogen, a precursor or a large ligand, or was on Mo or a silicide.", "A random 162 steps were searched again on PET-MAD alone, about three times as hard and from another seed. In rev-vdW-DF2 its top was over 0.1 eV lower (about 14% of a typical barrier) in 24, and that much higher in 11. Only 10 of the lower ones were converged saddles that lead to the products, and those were at most 0.5 eV lower.", "As a test of the program alone, VASP made r²SCAN+rVV10 single points on the same structures for 1099 steps of smaller fragments without spin. Its barriers differed from our DFT code's by a mean 0.004 eV (0.6% of their mean size), and by at most 0.03."], "outcome": "The top is a saddle that was converged on DFT's forces, with a negative curvature along its mode. DFT relaxations from its two sides gave the structures before and after it. Those could stop at 0.05 eV/Å, so either may be a shelf and no true minimum.", "top_above_the_reactants_eV": {"rev-vdW-DF2": 0.79, "r²SCAN+rVV10": 0.8, "optB88-vdW": 0.92, "RPBE": 0.98, "range": "0.19 eV, 22% of their mean size (0.13 eV without RPBE)"}, "reaction_energy_eV": {"rev-vdW-DF2": 0.19, "r²SCAN+rVV10": 0.13, "optB88-vdW": 0.27, "RPBE": 0.36, "range": "0.23 eV, 97% of their mean size (0.14 eV without RPBE)", "signs": "agree"}, "rates": {"about": "By transition-state theory, at kT/h over the highest in free energy of the top and the two sides, with no tunnelling, diffusion or count of equivalent paths. Where two fragments meet, a constant is per site, and is to be multiplied by both coverages. The adsorbate's atoms vibrate harmonically on a rigid slab, with imaginary modes and those under 50 cm⁻¹ raised to that, which understates the entropy of what is loosely bound.", "°C": [200, 300, 400], "forward": {"rev-vdW-DF2_zero_point_change_to_the_top_eV": -0.15, "rev-vdW-DF2_prefactor_over_the_top_at_300_°C_per_s": "1.7e+12", "log10_rate_constant_per_s": {"rev-vdW-DF2": [5.4, 6.6, 7.4], "r²SCAN+rVV10": [5.2, 6.5, 7.4], "optB88-vdW": [4.0, 5.4, 6.5], "RPBE": [3.4, 4.9, 6.1], "range": [2.0, 1.7, 1.3], "range_without_RPBE": [1.4, 1.2, 0.9]}}, "backward": {"rev-vdW-DF2_zero_point_change_to_the_top_eV": 0.03, "rev-vdW-DF2_prefactor_over_the_top_at_300_°C_per_s": "2.3e+12", "log10_rate_constant_per_s": {"rev-vdW-DF2": [5.6, 6.8, 7.6], "r²SCAN+rVV10": [4.9, 6.2, 7.1], "optB88-vdW": [5.1, 6.3, 7.2], "RPBE": [5.5, 6.7, 7.5], "range": [0.7, 0.6, 0.5], "range_without_RPBE": [0.7, 0.6, 0.5]}}}, "in_rev-vdW-DF2": {"apart": {"CH2NH2*": "C to 1 Si; N to 1 Mo", "CHNH2*": "C to 2 Si; N to 1 Mo", "H*": "H to 1 Mo"}, "along_the_path": {"before": {"eV_against_the_top_on_the_structures_mesh": -0.33, "parting_C1–H2_Å": 1.16, "bonded": "C to 1 Mo and 1 Si; H to 1 Mo; N to 1 Si"}, "top": {"eV_against_the_top_on_the_structures_mesh": 0.0, "parting_C1–H2_Å": 1.59, "bonded": "C to 1 Mo and 1 Si; H to 1 Mo; N to 1 Si"}, "after": {"eV_against_the_top_on_the_structures_mesh": -0.35, "parting_C1–H2_Å": 2.47, "bonded": "C to 1 Mo and 1 Si; H to 1 Mo; N to 1 Si"}}, "at_the_top": {"bonds_to_the_slab_Å": {"C1–Si(s)": [1.92], "C1–Mo(s)": [2.33], "H2–Mo(s)": [1.77], "N4–Si(s)": [1.99]}, "own_bonds_Å": {"C1–H3": 1.1, "C1–N4": 1.49, "N4–H5": 1.03, "N4–H6": 1.03}, "bader_charge_e": -1.09, "bader_charges_e": {"C1": -0.52, "H2": -0.16, "H3": 0.04, "N4": -1.18, "H5": 0.37, "H6": 0.37}, "work_function_eV": {"clean": 4.45, "with_it": 3.9}, "d_band_centre_of_the_bonded_atoms_when_clean_eV": -0.11, "largest_move_of_a_slab_atom_Å": 0.19, "wavenumbers_cm-1": "904i 219 247 351 389 576 626 710 926 958 1018 1115 1208 1521 1704 2982 3201 3310", "structure_Å": "C1 0.00 0.00 1.62; H2 -0.85 -1.34 1.70; H3 0.59 -0.30 2.50; N4 -1.16 0.88 1.95; H5 -0.91 1.71 2.51; H6 -1.91 0.36 2.42; Si(s) 1.02 0.71 0.15; Mo(s) -0.75 -1.41 -0.07; Si(s) -1.70 1.23 0.06"}}, "run_times": ["a search for a fragment's poses with the learned potential PET-MAD (90 atoms): 247 s on 16 vCPUs (Intel Xeon).", "a search for a step's saddles with the learned potential PET-MAD (90 atoms): 588 s on 16 vCPUs (Intel Xeon).", "rev-vdW-DF2 search for a saddle and its ends in our DFT code, with the learned potential PET-MAD choosing the steps (90 atoms): 367 s on 16 vCPUs (AMD EPYC).", "rev-vdW-DF2 relaxation of a slab in our DFT code (84 atoms): 23 s on 16 vCPUs (AMD EPYC).", "rev-vdW-DF2 single point on a slab in our DFT code, with a search for lower electronic states, 3 runs (84 to 90 atoms): 23 to 313 s each on 16 vCPUs (AMD EPYC).", "r²SCAN+rVV10 single point on a slab in our DFT code, with a search for lower electronic states, 2 runs (84 to 90 atoms): 89 to 376 s each on 16 vCPUs (AMD EPYC, Intel Xeon).", "optB88-vdW single point on a slab in our DFT code, with a search for lower electronic states, 2 runs (84 to 90 atoms): 34 to 46 s each on 16 vCPUs (AMD EPYC).", "RPBE single point on a slab in our DFT code, with a search for lower electronic states, 2 runs (84 to 90 atoms): 37 to 84 s each on 16 vCPUs (AMD EPYC, Intel Xeon).", "searches for saddles and their ends with a learned potential, and not DFT (90 atoms): 14 s on one shared H100.", "rev-vdW-DF2 force constants of an adsorbate by finite differences in our DFT code (90 atoms): 653 s on 16 vCPUs (Intel Xeon)."]}